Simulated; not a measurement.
{"formula": "ZnS", "space_group": "P3m1", "property": "Raman spectrum", "method": {"name": "harmonic modes at Γ, from force constants, Born charges and Raman tensors by perturbation theory in r²SCAN, with Placzek's formula for a powder's areas at 532 nm and 300 K, off resonance", "program": "The DFT code, with our own scripts for the modes, their symmetries and their areas", "known_error": "In our tests on 40 insulators, half of 110 measured Raman lines were met within 1.4%, and nine in ten within 7%; the line of largest area was the one that is measured strongest in 8 of 10 crystals (whose spectra we took from memory), and no efficiency was set against a measured one."}, "notes": ["Strongest means of largest area. Widths aren't calculated, and a narrow line may stand taller.", "Only a few kinds of bond are examined in naming a mode's motion, so it may also stretch others.", "Polar modes are given at their transverse frequencies, with only the Raman area that is scattered within about 15 cm⁻¹ of those. Their longitudinal and oblique waves scatter at other frequencies, and are left out of the lines, the total and the shares.", "Stability away from Γ wasn't calculated.", "The remaining notes are on the crystal's structure and ground state.", "The gap in r²SCAN is typically 20 to 30% too narrow, by our tests."], "caution": "Some of these results are doubtful; see the notes after them.", "values": {"lines_allowed_by_symmetry": 54, "strongest_line_cm-1": 275, "strongest_line_percent_of_area": 24, "strongest_line_efficiency_1e-9_per_cm_per_sr": 9.3, "total_efficiency_1e-9_per_cm_per_sr": 39, "lines": [{"frequency_cm-1": 20, "symmetry": "E", "area_percent_of_strongest": null, "kinetic_energy_and_motion": "Zn 68%, S 32%"}, {"frequency_cm-1": 20, "symmetry": "E", "area_percent_of_strongest": null, "kinetic_energy_and_motion": "Zn 68%, S 32%"}, {"frequency_cm-1": 38, "symmetry": "E", "area_percent_of_strongest": null, "kinetic_energy_and_motion": "Zn 69%, S 31%"}, {"frequency_cm-1": 38, "symmetry": "E", "area_percent_of_strongest": null, "kinetic_energy_and_motion": "Zn 69%, S 31%"}, {"frequency_cm-1": 45, "symmetry": "A1", "area_percent_of_strongest": null, "kinetic_energy_and_motion": "Zn 68%, S 32%"}, {"frequency_cm-1": 45, "symmetry": "A1", "area_percent_of_strongest": null, "kinetic_energy_and_motion": "Zn 68%, S 32%"}, {"frequency_cm-1": 52, "symmetry": "E", "area_percent_of_strongest": "<1", "kinetic_energy_and_motion": "Zn 71%, S 29%"}, {"frequency_cm-1": 52, "symmetry": "E", "area_percent_of_strongest": 10, "kinetic_energy_and_motion": "Zn 71%, S 29%"}, {"frequency_cm-1": 62, "symmetry": "E", "area_percent_of_strongest": 2, "kinetic_energy_and_motion": "Zn 73%, S 27%"}, {"frequency_cm-1": 62, "symmetry": "E", "area_percent_of_strongest": "<1", "kinetic_energy_and_motion": "Zn 73%, S 27%"}, {"frequency_cm-1": 68, "symmetry": "E", "area_percent_of_strongest": 1, "kinetic_energy_and_motion": "Zn 74%, S 26%"}, {"frequency_cm-1": 68, "symmetry": "E", "area_percent_of_strongest": 5, "kinetic_energy_and_motion": "Zn 74%, S 26%"}, {"frequency_cm-1": 71, "symmetry": "E", "area_percent_of_strongest": 1, "kinetic_energy_and_motion": "Zn 75%, S 25%"}, {"frequency_cm-1": 71, "symmetry": "E", "area_percent_of_strongest": 1, "kinetic_energy_and_motion": "Zn 75%, S 25%"}, {"frequency_cm-1": 72, "symmetry": "E", "area_percent_of_strongest": 2, "kinetic_energy_and_motion": "Zn 76%, S 24%"}, {"frequency_cm-1": 88, "symmetry": "A1", "area_percent_of_strongest": "<1", "kinetic_energy_and_motion": "Zn 71%, S 29%"}, {"frequency_cm-1": 88, "symmetry": "A1", "area_percent_of_strongest": "<1", "kinetic_energy_and_motion": "Zn 71%, S 29%"}, {"frequency_cm-1": 125, "symmetry": "A1", "area_percent_of_strongest": "<1", "kinetic_energy_and_motion": "Zn 76%, S 24%"}, {"frequency_cm-1": 126, "symmetry": "A1", "area_percent_of_strongest": "<1", "kinetic_energy_and_motion": "Zn 76%, S 24%"}, {"frequency_cm-1": 156, "symmetry": "A1", "area_percent_of_strongest": "<1", "kinetic_energy_and_motion": "Zn 83%, S 17%"}, {"frequency_cm-1": 157, "symmetry": "A1", "area_percent_of_strongest": "<1", "kinetic_energy_and_motion": "Zn 83%, S 17%"}, {"frequency_cm-1": 179, "symmetry": "A1", "area_percent_of_strongest": 1, "kinetic_energy_and_motion": "Zn 90%"}, {"frequency_cm-1": 179, "symmetry": "A1", "area_percent_of_strongest": "<1", "kinetic_energy_and_motion": "Zn 90%"}, {"frequency_cm-1": 192, "symmetry": "A1", "area_percent_of_strongest": "<1", "kinetic_energy_and_motion": "Zn 95%"}, {"frequency_cm-1": 192, "symmetry": "A1", "area_percent_of_strongest": "<1", "kinetic_energy_and_motion": "Zn 95%"}, {"frequency_cm-1": 196, "symmetry": "A1", "area_percent_of_strongest": "<1", "kinetic_energy_and_motion": "Zn 97%"}, {"frequency_cm-1": 273, "symmetry": "A1", "area_percent_of_strongest": 87, "kinetic_energy_and_motion": "S 67%, Zn 33%; stretches Zn–S"}, {"frequency_cm-1": 274, "symmetry": "E", "area_percent_of_strongest": 88, "kinetic_energy_and_motion": "S 67%, Zn 33%; stretches Zn–S"}, {"frequency_cm-1": 274, "symmetry": "E", "area_percent_of_strongest": 39, "kinetic_energy_and_motion": "S 68%, Zn 32%; stretches Zn–S"}, {"frequency_cm-1": 274, "symmetry": "E", "area_percent_of_strongest": 23, "kinetic_energy_and_motion": "S 68%, Zn 32%; stretches Zn–S"}, {"frequency_cm-1": 275, "symmetry": "E", "area_percent_of_strongest": 100, "kinetic_energy_and_motion": "S 70%, Zn 30%; stretches Zn–S"}, {"frequency_cm-1": 276, "symmetry": "E", "area_percent_of_strongest": 7, "kinetic_energy_and_motion": "S 69%, Zn 31%; stretches Zn–S"}, {"frequency_cm-1": 278, "symmetry": "E", "area_percent_of_strongest": 7, "kinetic_energy_and_motion": "S 71%, Zn 29%; stretches Zn–S"}, {"frequency_cm-1": 279, "symmetry": "E", "area_percent_of_strongest": 1, "kinetic_energy_and_motion": "S 71%, Zn 29%; stretches Zn–S"}, {"frequency_cm-1": 281, "symmetry": "E", "area_percent_of_strongest": 2, "kinetic_energy_and_motion": "S 73%, Zn 27%; stretches Zn–S"}, {"frequency_cm-1": 282, "symmetry": "E", "area_percent_of_strongest": 4, "kinetic_energy_and_motion": "S 73%, Zn 27%; stretches Zn–S"}, {"frequency_cm-1": 284, "symmetry": "E", "area_percent_of_strongest": 1, "kinetic_energy_and_motion": "S 75%, Zn 25%; stretches Zn–S"}, {"frequency_cm-1": 284, "symmetry": "E", "area_percent_of_strongest": "<1", "kinetic_energy_and_motion": "S 74%, Zn 26%; stretches Zn–S"}, {"frequency_cm-1": 286, "symmetry": "E", "area_percent_of_strongest": 1, "kinetic_energy_and_motion": "S 75%, Zn 25%; stretches Zn–S"}, {"frequency_cm-1": 287, "symmetry": "E", "area_percent_of_strongest": "<1", "kinetic_energy_and_motion": "S 75%, Zn 25%; stretches Zn–S"}, {"frequency_cm-1": 288, "symmetry": "E", "area_percent_of_strongest": "<1", "kinetic_energy_and_motion": "S 75%, Zn 25%; stretches Zn–S"}, {"frequency_cm-1": 338, "symmetry": "A1", "area_percent_of_strongest": 2, "kinetic_energy_and_motion": "S 94%; stretches Zn–S"}, {"frequency_cm-1": 338, "symmetry": "A1", "area_percent_of_strongest": 1, "kinetic_energy_and_motion": "S 93%; stretches Zn–S"}, {"frequency_cm-1": 338, "symmetry": "A1", "area_percent_of_strongest": 2, "kinetic_energy_and_motion": "S 92%; stretches Zn–S"}, {"frequency_cm-1": 338, "symmetry": "A1", "area_percent_of_strongest": 3, "kinetic_energy_and_motion": "S 89%; stretches Zn–S"}, {"frequency_cm-1": 338, "symmetry": "A1", "area_percent_of_strongest": 5, "kinetic_energy_and_motion": "S 92%; stretches Zn–S"}, {"frequency_cm-1": 339, "symmetry": "A1", "area_percent_of_strongest": 2, "kinetic_energy_and_motion": "S 83%, Zn 17%; stretches Zn–S"}, {"frequency_cm-1": 339, "symmetry": "A1", "area_percent_of_strongest": 1, "kinetic_energy_and_motion": "S 83%, Zn 17%; stretches Zn–S"}, {"frequency_cm-1": 340, "symmetry": "A1", "area_percent_of_strongest": "<1", "kinetic_energy_and_motion": "S 77%, Zn 23%; stretches Zn–S"}, {"frequency_cm-1": 340, "symmetry": "A1", "area_percent_of_strongest": "<1", "kinetic_energy_and_motion": "S 77%, Zn 23%; stretches Zn–S"}, {"frequency_cm-1": 341, "symmetry": "A1", "area_percent_of_strongest": "<1", "kinetic_energy_and_motion": "S 71%, Zn 29%; stretches Zn–S"}, {"frequency_cm-1": 341, "symmetry": "A1", "area_percent_of_strongest": "<1", "kinetic_energy_and_motion": "S 72%, Zn 28%; stretches Zn–S"}, {"frequency_cm-1": 342, "symmetry": "A1", "area_percent_of_strongest": 2, "kinetic_energy_and_motion": "S 69%, Zn 31%; stretches Zn–S"}, {"frequency_cm-1": 342, "symmetry": "A1", "area_percent_of_strongest": 10, "kinetic_energy_and_motion": "S 69%, Zn 31%; stretches Zn–S"}], "optical_modes_by_where_symmetry_allows_them": {"Raman and infrared": "27A1 + 27E"}, "mean_electronic_permittivity": 5.42}, "measured": ["Measured on ZnS (phase not stated): electronic permittivity 5.2 (optical dielectric constant).", "Measured on ZnS (phase not stated): electronic permittivity 5.13 (single crystal, square of refractive index extrapolated to long wavelength, prism refraction).", "Measured on ZnS (phase not stated): electronic permittivity 5.14 (298 K)."], "structure": {"cell": {"a": 3.81, "c": 43.599}, "sites": [["Zn", "1a", 0, 0, 0], ["Zn", "1a", 0, 0, 0.1429], ["Zn", "1a", 0, 0, 0.2859], ["Zn", "1a", 0, 0, 0.5001], ["Zn", "1a", 0, 0, 0.7143], ["Zn", "1b", "1/3", "2/3", 0.2144], ["Zn", "1b", "1/3", "2/3", 0.4286], ["Zn", "1b", "1/3", "2/3", 0.5716], ["Zn", "1b", "1/3", "2/3", 0.7857], ["Zn", "1b", "1/3", "2/3", 0.9287], ["Zn", "1c", "2/3", "1/3", 0.0715], ["Zn", "1c", "2/3", "1/3", 0.3573], ["Zn", "1c", "2/3", "1/3", 0.643], ["Zn", "1c", "2/3", "1/3", 0.8572], ["S", "1a", 0, 0, 0.0894], ["S", "1a", 0, 0, 0.2324], ["S", "1a", 0, 0, 0.4465], ["S", "1a", 0, 0, 0.6608], ["S", "1a", 0, 0, 0.9465], ["S", "1b", "1/3", "2/3", 0.1608], ["S", "1b", "1/3", "2/3", 0.3751], ["S", "1b", "1/3", "2/3", 0.5181], ["S", "1b", "1/3", "2/3", 0.7322], ["S", "1b", "1/3", "2/3", 0.8751], ["S", "1c", "2/3", "1/3", 0.0179], ["S", "1c", "2/3", "1/3", 0.3037], ["S", "1c", "2/3", "1/3", 0.5894], ["S", "1c", "2/3", "1/3", 0.8036]], "relaxed_in": "r²SCAN", "starting_structure": "a calculated one from the Materials Project"}, "ground_state": {"method": "r²SCAN", "program": "dft", "energy_above_hull_meV_per_atom": 0, "magnetic_order": "none"}, "notes_on_the_results": {"notes": ["Its lines under 50 cm⁻¹ aren't counted among the strongest, in the shares or in the efficiencies. They lie close to the laser's own line, and their areas go nearly as the inverse square of an unsure frequency. As calculated, and in percent of the strongest line above 50 cm⁻¹, those areas are 6 at 20, 9 at 20, 6 at 38, 32 at 38, under 1 at 45 and under 1 at 45 cm⁻¹.", "The line at 274 cm⁻¹ is 88% as strong as the strongest, so a small error could make them change places.", "A spectrum might not resolve the strongest and the lines at 273.7, 274.1, 274.2 and 276.0 cm⁻¹. As one line, they would have an efficiency of 23.8 × 10⁻⁹ per cm and steradian, but only vibrations that symmetry makes equal count as one line here.", "For the three strongest lines above 50 cm⁻¹, the sites with at least 15% of the kinetic energy are: S6 (22%) and S1 (16%) in the E line at 275 cm⁻¹; none in the E line at 274 cm⁻¹; none in the A1 line at 273 cm⁻¹. An element's sites are numbered in the structure's order.", "With a least direct gap of only 2.72 eV in r²SCAN, the Raman strengths are rough, and in our test a gap of 1.2 eV gave ZnO the wrong strongest line. They grow fast as a gap narrows, so any error in the gap shows in them, and a laser of 2.33 eV that is near the real gap, or above it, gives other strengths, by resonance."]}, "run_times": {"this_property": ["r²SCAN DFPT Γ-point phonons, permittivity and Born charges with their ground state (28 atoms, 49 k-points, further k-points of its own for the field's response): 4.5 min on 16 vCPUs (Intel Xeon).", "r²SCAN DFPT Raman tensors and χ⁽²⁾ with their ground state (28 atoms, 36 k-points, 121-point k-mesh for the density and further k-points of its own for the field's response): 13 min on 16 vCPUs (AMD EPYC).", "Together these used 4.7 vCPU-hours."]}}